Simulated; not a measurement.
{"formula": "Ca4In3Ge4", "space_group": "C2/m", "property": "relaxed structure and formation energy", "method": {"name": "r²SCAN", "program": "dft", "known_error": "On alloys and other crystals with few anions or none in our tests, it missed measured formation enthalpies by 0.05 eV per atom and volumes by 1.5% on average. Its competing phases and elements may have used any of our builds. Put on one zero, their energies agreed within 0.13 meV per atom in nine of ten, but about one magnetic run in fifty ended in another state."}, "notes": ["A learned potential took the relaxation's first steps, and DFT finished it. No distortion of lower symmetry was looked for, except any that an order of spins or orbitals brings, so the crystal may be unstable against one.", "The hull is built from a list of measured and predicted phases of these elements, in the same method. Most of those were relaxed by a learned potential and then loosely by DFT, which in a few left the potential's cell as it was.", "The states at the Fermi level are averaged over about 0.1 eV.", "A label such as Ca1 counts that element's sites, in the structure's order.", "The formation energy is relative to fcc Ca, tetragonal In and diamond Ge.", "Our list of phases has no other structure of this formula, so none was compared."], "values": {"formation_energy_eV_per_atom": -0.586, "energy_above_hull_meV_per_atom": 24, "cohesive_energy_eV_per_atom": 3.41, "band_gap_eV": 0.0, "states_at_fermi_level_per_eV_per_atom": 0.26, "unenhanced_sommerfeld_coefficient_mJ_per_K2_per_mol_of_atoms": 0.62, "density_g_per_cm3": 4.92, "volume_Å3_per_atom": 24.4, "magnetic_order": "none", "dimensions_of_bonding": 3, "is_polar": false, "nearest_neighbours_Å": {"Ge–Ge": 2.53, "In–Ge": 2.77, "Ca–Ge": 3.06}, "neighbours": {"Ca1": "5 Ge (2 at 3.06, 2 at 3.11 and 1 at 3.26 Å), 5 In at 3.53 Å and 5 Ca at 3.72 to 4.01 Å", "Ca2": "6 Ge (2 at 3.09, 2 at 3.21 and 2 at 3.32 Å), 5 In (2 at 3.40, 2 at 3.43 and 1 at 3.60 Å) and 4 Ca at 3.67 to 3.95 Å", "In1": "4 Ge (2 at 2.95 and 2 at 3.15 Å) and 8 Ca (4 at 3.43 and 4 at 3.53 Å)", "In2": "4 Ge (1 at 2.77, 2 at 2.81 and 1 at 2.87 Å), 2 In at 3.36 Å and 6 Ca (2 at 3.40, 3 at 3.53 and 1 at 3.60 Å)", "Ge1": "1 Ge at 2.53 Å, 2 In at 2.77 and 2.95 Å and 6 Ca (2 at 3.06, 2 at 3.09 and 2 at 3.21 Å)", "Ge2": "4 In (2 at 2.81, 1 at 2.87 and 1 at 3.15 Å) and 5 Ca (2 at 3.11, 1 at 3.26 and 2 at 3.32 Å)"}, "lowest_mixture_of_other_formulas": [{"formula": "CaGe2", "space_group": "R-3m", "share_of_atoms": 0.409, "formation_energy_eV_per_atom": -0.56, "structure_is_from": "the Materials Project"}, {"formula": "CaIn2", "space_group": "P6_3/mmc", "share_of_atoms": 0.409, "formation_energy_eV_per_atom": -0.594, "structure_is_from": "the Materials Project"}, {"formula": "CaGe", "space_group": "Cmcm", "share_of_atoms": 0.182, "formation_energy_eV_per_atom": -0.757, "structure_is_from": "the Materials Project"}], "energy_above_that_mixture_meV_per_atom": 24}, "structure": {"cell": {"a": 16.982, "b": 4.452, "c": 7.438, "beta": 107.29}, "sites": [["Ca", "4i", 0.3527, 0, 0.0809], ["Ca", "4i", 0.4262, 0, 0.6373], ["In", "2a", 0, 0, 0], ["In", "4i", 0.2126, 0, 0.6229], ["Ge", "4i", 0.0549, 0, 0.6584], ["Ge", "4i", 0.189, 0, 0.2245]], "relaxed_in": "r²SCAN", "before_relaxation": {"source": "a calculated one, made by putting other elements into a structure from the Materials Project or the Crystallography Open Database and relaxing it with the learned potential PET-OMat", "space_group": "C2/m", "cell": {"a": 17.137, "b": 4.474, "c": 7.501, "beta": 107.69}, "sites": [["Ca", "4i", 0.351, 0, 0.0821], ["Ca", "4i", 0.4252, 0, 0.6379], ["In", "2a", 0, 0, 0], ["In", "4i", 0.2138, 0, 0.6237], ["Ge", "4i", 0.0553, 0, 0.6564], ["Ge", "4i", 0.1878, 0, 0.22]]}}, "notes_on_the_results": {"notes": ["No moments survive from a start with parallel spins."]}, "run_times": {"relaxation_and_ground_state": ["r²SCAN single point, 2 runs (11 atoms): 14 s (36 k-points, spin-polarised) and 16 s (135 k-points, light settings) on 4 vCPUs (AMD EPYC).", "r²SCAN single point, 2 runs (11 atoms): 9 s (135 k-points, spin-polarised, light settings) and 15 s (405 k-points) on 16 vCPUs (AMD EPYC).", "r²SCAN relaxation (11 atoms, 160 k-points, 6 steps): 19 s on 16 vCPUs (AMD EPYC).", "r²SCAN single point with band energies (11 atoms, 200 k-points, bands at 254 k-points): 18 s on 16 vCPUs (AMD EPYC).", "Together these used 18 vCPU-minutes."]}}